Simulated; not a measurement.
{"formula": "Na2YCuF8", "space_group": "P-1", "property": "spin–orbit splittings at the band edges", "method": {"name": "r²SCAN with spin–orbit coupling", "program": "dft", "known_error": "In our tests on 11 semiconductors with no atom heavier than tellurium, r²SCAN's split-off energies were typically 5% under the measured ones (in Carrier and Wei, arXiv:cond-mat/0403409), while its gaps are usually too narrow, and its spin splittings have had only one test against measurement (Sakano et al., arXiv:1205.3005)."}, "notes": ["The bands, and so the gap, were made self-consistent with spin–orbit coupling, with no atom moved.", "The crystal has an inversion, which with time reversal keeps every level twofold, so no band's spins are split.", "Coordinates of k are in the reciprocal axes of the conventional cell.", "The remaining notes are on the crystal's structure and ground state.", "In our tests on oxides and fluorides of Cu or Ag that is beyond divalent, the gap in r²SCAN was typically 45 to 65% narrower than HSE06's, which may itself be too wide."], "structure": {"cell": {"a": 3.562, "b": 4.934, "c": 9.408, "alpha": 93.9, "beta": 90.05, "gamma": 92.09}, "sites": [["Na", "2i", 0.498, 0.4761, 0.7265], ["Y", "1a", 0, 0, 0], ["Cu", "1b", 0, 0, 0.5], ["F", "2i", 0.0083, 0.6766, 0.837], ["F", "2i", 0.025, 0.82, 0.3338], ["F", "2i", 0.3598, 0.2327, 0.4533], ["F", "2i", 0.4932, 0.8133, 0.0936]], "relaxed_in": "r²SCAN", "starting_structure": "a calculated one from the Alexandria database"}, "values": {"r²SCAN_gap_without_the_coupling_eV": 1.81, "r²SCAN_gap_with_the_coupling_eV": 1.8, "valence_top_at": "zone-boundary point k = (0, 0, 0.5)", "conduction_bottom_at": "Γ", "valence_spin_splitting_meV": 0, "valence_spin_splitting_coefficient_α_eV_Å": 0, "conduction_spin_splitting_meV": 0, "conduction_spin_splitting_coefficient_α_eV_Å": 0}, "ground_state": {"method": "r²SCAN", "program": "dft", "energy_above_hull_meV_per_atom": 91, "magnetic_order": "none"}, "notes_on_the_results": {"notes": ["Without the coupling, neither edge is a threefold level that lies clear of the other bands, so no split-off energy is given."]}, "run_times": {"this_property": ["r²SCAN+SOC single point with band energies (12 atoms, 60 k-points, with a search for the band edges over many further k-points): 6 s on 16 vCPUs (AMD EPYC)."]}}